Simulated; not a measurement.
{"formula": "Ti3CuAl3Ge2", "space_group": "P-62m", "property": "orbital make-up of the electronic states", "method": {"name": "r²SCAN, with Löwdin's projections of the states", "program": "our DFT code", "known_error": "In our tests on 61 crystals, our DFT code and VASP agreed within 0.05 eV on a centre and 1 point on a share nine times in ten, but another choice of orbitals often changes a share by 10 to 60% of itself, and typically moves a centre by 0.1 eV, or by 0.3 for an early metal's d and 0.7 for a metal's p."}, "notes": ["Our DFT code projects the states on free atoms' orbitals, made orthogonal by Löwdin's method, and our own script averages over energy, so counts and shares are approximate.", "A shell's centre is the mean energy of the middle 80% of its filled states, over all its element's atoms, and its marks are the means around their 10% and 90% points. Its count includes its share of the bonds, so a formally empty shell has one too.", "Energies are from the Fermi level, and states are counted down to −12 eV, or −17 for Ti 3d, Al 3p, Ge 4s and Ge 4p. A shell may have gaps between its marks, so its centre is a mean and needn't be a level. Weight in a distant band can pull a mark far out, and the centre too.", "Densities of states are of both spins, and are converged to about 5%, except beside narrow peaks and in dips. Those at the Fermi level are averaged over about 0.1 eV, so beside a steep edge they take in its tail.", "The rest of the states lies in shells that aren't named, such as most elements' outer s, or in no orbital, as between the atoms. Most metals' empty p shells aren't projected on, so their neighbours' counts and shares take in part of that weight."], "structure": {"cell": {"a": 6.608, "c": 3.613}, "sites": [["Ti", "3f", 0.3922, 0, 0], ["Cu", "1a", 0, 0, 0], ["Al", "3g", 0.7522, 0, 0.5], ["Ge", "2d", "1/3", "2/3", 0.5]], "relaxed_in": "r²SCAN", "starting_structure": "a calculated one from the Alexandria database"}, "values": {"filled_shells": {"Ti 3d": {"electrons_per_atom": 3.0, "centre_eV": -1.89, "lower_mark_eV": -5.4, "upper_mark_eV": -0.4}, "Cu 3d": {"electrons_per_atom": 9.7, "centre_eV": -4.62, "lower_mark_eV": -5.4, "upper_mark_eV": -3.5}, "Al 3p": {"electrons_per_atom": 2.4, "centre_eV": -4.31, "lower_mark_eV": -9.4, "upper_mark_eV": -1.1}, "Ge 4s": {"electrons_per_atom": 1.2, "centre_eV": -9.84, "lower_mark_eV": -11.4, "upper_mark_eV": -5.2}, "Ge 4p": {"electrons_per_atom": 3.2, "centre_eV": -3.91, "lower_mark_eV": -6.9, "upper_mark_eV": -1.7}}, "states_at_the_fermi_level_per_eV_per_atom": 0.34, "mean_states_per_eV_per_atom_in_ranges_from_the_fermi_level": {"−1.5 to 0 eV": 0.49, "−0.3 to 0 eV": 0.29, "0 to 0.3 eV": 0.67, "0 to 1.5 eV": 0.68}, "shares_at_the_fermi_level_percent": {"Ti 3d": 86, "Al 3p": 6, "Ge 4p": 2, "Cu 3d": 1, "the rest": 5}, "states_at_the_fermi_level_per_eV_per_atom_of_its_element": {"Ti 3d": 0.88, "Cu 3d": 0.026, "Al 3p": 0.057, "Ge 4s": 0.001, "Ge 4p": 0.028}}, "ground_state": {"method": "r²SCAN", "program": "our DFT code", "energy_above_hull_meV_per_atom": 62, "magnetic_order": "none"}, "notes_on_the_results": {"notes": ["Within 1.5 eV of the Fermi level the density of states, per eV and atom and averaged over about 0.1 eV, is highest (1.12) at the upper end of that range. Within 1.5 eV of the Fermi level it is lowest (0.23) at −1.45 eV."]}, "run_times": {"this_property": ["Our DFT code, r²SCAN single point with density of states (9 atoms, 360 k-points, 2,592-point k-mesh for the density of states): 19 s on 16 vCPUs (AMD EPYC)."]}}